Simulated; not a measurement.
{"formula": "OsTe2", "space_group": "Pnnm", "property": "point defect", "of": {"defect": "Sb on Te's site"}, "method": {"name": "HSE06 supercell at one k-point, with the atoms held where r²SCAN left them after a search in PBEsol, and corrected for its size", "program": "VASP 6.6.1, with our DFT code for the band gap and the permittivities, and pydefect 0.10.1 for the correction"}, "notes": ["Charges from +1 to −1 were calculated, in a supercell of 48 atoms whose images lie 10.6 Å apart. There, at one mean-value k-point, away from Γ, VASP relaxed eight defect structures with PBEsol, and then, with r²SCAN, the best at each charge that the defect held. A relaxation stops, often at its first step in the second functional, once it is predicted to gain under 4 meV more in the first or 8 meV in the second, and that gain is counted. One that runs out of steps may have up to 50 meV left. The size correction (after Kumagai and Oba) uses a static permittivity of 18 to 27 by axis.", "This method can miss carriers that trap themselves on low-spin Co in its oxides, so it may miss one on Os here, and a shallow level may in truth be deep.", "Only the nearest neighbours are listed, so longer bonds may be left out.", "A shallow level's depth isn't the hybrid's own, since the model takes its mass and permittivity from the study in r²SCAN."], "caution": "Some of these results are doubtful; see the notes after them.", "structure": {"cell": {"a": 5.32, "b": 6.436, "c": 4.072}, "sites": [["Os", "2a", 0, 0, 0], ["Te", "4g", 0.2224, 0.367, 0]], "relaxed_in": "r²SCAN", "starting_structure": "a calculated one from the Materials Cloud three-dimensional crystals database, as copied in the data set Massive Atomic Diversity"}, "values": {"host_band_gap_eV": 1.12, "stable_charges": null, "transition_levels": [{"charges": "+1/0", "above_valence_band_eV": null, "below_conduction_band_eV": null}, {"charges": "0/-1", "above_valence_band_eV": 0.01, "below_conduction_band_eV": 1.11, "kind": "shallow acceptor"}]}, "ground_state": {"method": "r²SCAN", "program": "our DFT code", "energy_above_hull_meV_per_atom": 0, "magnetic_order": "none"}, "notes_on_the_results": {"notes": ["VASP then ran HSE06 on three of the defect's structures and on the perfect cell, with the atoms held. Those are the states that were stable in r²SCAN or might become so, and the hybrid hasn't tested any other charge. The valence-band top is the perfect cell's highest level, moved by r²SCAN's step from its k-point to the true top, and the gap of 1.1 eV is HSE06's by our DFT code. These values leave out spin–orbit coupling, which narrows the ground state's gap by 0.03 eV.", "The study in r²SCAN has these doubts. At a charge of +1, but for the move of the valence-band top to HSE06's, holes are bound hardly more deeply than in the perfect crystal, if at all, and may lie on the host. So that charge isn't counted. Whether a charge more positive than −1 is stable isn't known, since that turns on an energy that this method can't give. The hybrid ran only on its structures, so a level beside a charge of +1 isn't settled here either.", "As the Fermi level rises through the gap, the defect's charge seems to go from +1 to 0, then −1. (+1/0) isn't settled, and came out 0.01 eV above the valence-band top and 1.11 eV below the conduction-band bottom. (0/−1) is shallow: no deeper state of its hole was found, and a hydrogen-like model with a calculated band mass of 0.49 free-electron masses binds it by roughly 0.013 eV.", "Counting from the valence-band top, the study from r²SCAN's energies, in the same gap, has (+1/−1) at 0.15 eV. Not all of that study's levels are settled.", "At a charge of −1, it has 3 Os at 2.67 Å and 1 Te at 2.89 Å, where Te had 3 Os at 2.65 Å and 1 Te at 2.92 Å. At a charge of +1, it has 3 Os at 2.57 to 2.66 Å and 1 Te at 2.85 Å, where Te had 3 Os at 2.65 Å and 1 Te at 2.92 Å.", "The remaining notes are on the crystal's structure and ground state.", "Without spin–orbit coupling, a narrow gap in r²SCAN of a compound of Sb, Te, Hg or Tl can be too wide as well as too narrow."], "on_the_method": {"known_error": "Only two deep acceptors' levels were checked, which were 0.06 and 0.13 eV deeper than measured."}}, "run_times": {"this_property": ["Our DFT code, r²SCAN single point (6 atoms, 72 k-points): 5 s on 4 vCPUs (AMD EPYC).", "Our DFT code, HSE06 single point with band energies (6 atoms, 128 k-points, bands at 6 k-points): 76 s on 16 vCPUs (Intel Xeon).", "Our DFT code, HSE06 single point (6 atoms, 128 k-points): 75 s on 16 vCPUs (Intel Xeon).", "Our DFT code, r²SCAN single point with band energies (6 atoms, 180 k-points, bands at 4 k-points): 7 s on 4 vCPUs (AMD EPYC).", "Our DFT code, r²SCAN DFPT Γ-point phonons, permittivity and Born charges with their ground state (6 atoms, 160 k-points, further k-points of its own for the field's response): 35 s on 16 vCPUs (AMD EPYC).", "pydefect, finite-size charge corrections, 10 runs: 2 to 4 s each on 4 vCPUs, summing to 28 s.", "Its runs, timed or not, include those on the perfect crystal, and the semilocal search for the defect's structures."]}}